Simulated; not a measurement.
{"formula": "CaAgGa", "space_group": "P-6m2", "property": "plasma frequency and Fermi velocity", "method": {"name": "r²SCAN", "program": "Our DFT code and BoltzTraP2 26.3.1", "known_error": "In our tests on 28 metals, its plasma frequencies missed the measured ones by 13% in the median and were mostly too high, most of all in the magnets Fe and FeSn, at 1.7 and 2.6 times the measured."}, "notes": ["BoltzTraP2 interpolated the bands from 240 irreducible k-points. The sums over the Fermi surface are at 300 K, without spin–orbit coupling. The plasma frequency is Drude's, unscreened. All electrons are taken to have one mean free path λ, which isn't calculated. Correlations that make electrons heavier are left out."], "caution": "The crystal's structure or ground state is in some doubt; see the notes after the results.", "values": {"plasma_frequency_eV": 5.57, "rms_fermi_velocity_1e5_m_per_s": 7.56, "resistivity_times_mean_free_path_1e-16_ohm_m2": 12.8, "lowest_plasma_frequency_eV": 5.38, "highest_plasma_frequency_eV": 5.94, "resistivity_times_mean_free_path_along_best_axis_1e-16_ohm_m2": 12.4, "resistivity_times_mean_free_path_along_worst_axis_1e-16_ohm_m2": 12.9}, "structure": {"cell": {"a": 4.6, "c": 3.637}, "sites": [["Ca", "1a", 0, 0, 0], ["Ag", "1d", "1/3", "2/3", 0.5], ["Ga", "1f", "2/3", "1/3", 0.5]], "relaxed_in": "r²SCAN", "starting_structure": "a calculated one from the Alexandria database"}, "ground_state": {"method": "r²SCAN", "program": "our DFT code", "energy_above_hull_meV_per_atom": 46, "magnetic_order": "none"}, "repeats": [{"of": "a sum over the Fermi surface", "report": ["Fermi surface at 300 K, on the structure that our DFT code relaxed, by BoltzTraP2 on VASP's bands in r²SCAN without spin–orbit coupling.", "The plasma frequency is 5.45 eV in the ab plane and 6.13 along c, with a root mean square of 5.69. The root-mean-square velocity is 7.71 × 10⁵ m/s. On its own k-mesh and at 300 K, this sum has 0.46 states per eV and atom at the Fermi level.", "With one mean free path for all electrons, the resistivity times that path is 12.7 × 10⁻¹⁶ Ω m² in the ab plane and 12.1 along c, with a harmonic mean of 12.5.", "Each run chooses its own uniform k-mesh, which here has 10,000 points, so part of any difference from another run may be the mesh's."], "run_times": {"this_calculation": ["BoltzTraP2, band interpolation and Boltzmann transport, 3 runs (3 atoms): from 9 s (3 bands, 98 irreducible k-points) to 14 s (4 bands, 572 irreducible k-points) on 4 vCPUs (AMD EPYC), summing to 34 s."]}}], "notes_on_the_results": {"notes": ["The plasma frequency is 5.38 eV in the ab plane and 5.94 along c, with a root mean square of 5.57. On their own k-mesh, these sums have 0.46 states per eV and atom at the Fermi level.", "The resistivity times λ is 12.9 × 10⁻¹⁶ Ω m² in the ab plane and 12.4 along c, with a harmonic mean of 12.8.", "The remaining notes are on the crystal's structure and ground state.", "The crystal lies 46 meV per atom above another structure of this formula, one built by analogy with a form of CeAgGa, in space group Imm2."]}, "run_times": {"this_property": ["Our DFT code, r²SCAN single point with band energies, 3 runs (3 atoms, 891 k-points): from 11 s (bands at 98 k-points) to 14 s (bands at 320 k-points) on 4 vCPUs (Intel Xeon), summing to 37 s.", "BoltzTraP2, band interpolation and Boltzmann transport, 2 runs (3 atoms): 9 s (3 bands, 98 irreducible k-points) and 13 s (4 bands, 240 irreducible k-points) on 4 vCPUs (AMD EPYC).", "Together these used 3.9 vCPU-minutes."]}}